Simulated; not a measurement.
{"material": "amorphous SiO₂/largely crystalline HfO₂ with an oxide layer of 75% Y and 25% La", "family": "dipole layers between amorphous silica and largely crystalline hafnia", "design": {"dopant": "Y", "codopant": "La", "share": 25}, "added_cations_1e14_per_cm2": {"La": 1.81, "Y": 5.44}, "method": "Learned potentials made this structure. NEP89 quenched the two films, and PET-MAD relaxed them, and then, with every mass set to 25 u, melted the middle of the stack at 5000 K, held it at 3200 K for 4.5 ps, cooled it to 1400 K in 9 ps and then to 100 K, and relaxed it. r²SCAN at 500 eV (PAW, Γ point, dipole correction) then relaxed it for up to 12 steps, towards 0.12 eV/Å. Atoms tagged 0 stayed where the potentials put them, and those tagged 2 moved as one body. The undoped stacks' and crystalline oxides' values were calculated beforehand in the DFT code, with the same PAW files. A threshold shift is the vacuum step of a blank, which is the same stack with a layer of HfO₂, less this stack's.", "check_against_measurements": "This method missed its check: for six elements, differences between mean shifts were 0.32 V off, where 0.25 was allowed and predicting no change gives 0.44. That supports a large change's direction, and not its size. The other quantities are unchecked. Measured with Y alone, in other stacks: −0.14 V for 0.1 nm of its oxide, and −0.22 V for 0.7 nm (Zheng et al., IEEE Transactions on Electron Devices, 2022).", "limits": "There is no silicon channel, gate metal or fixed charge, and the layer was put at the interface by hand. The potentials have no explicit long-range electrostatics. PET-MAD's energies favour large dipoles more than r²SCAN's do, so it probably exaggerates differences between layers. The slab's free faces can set its gap. The melt's height is fixed by an assumed volume for each oxide, which the added thickness mostly repeats.", "note": "This is one small glass. Its step scatters from glass to glass by 0.6 to 1.2 V, depending on the layer, so only the mean of many is a prediction. A state's shares are as the DFT code divides it among the atoms, and another division would give other shares.", "zero_of_the_shifts": "The blank only adds HfO₂ to HfO₂, which should shift nothing, yet its vacuum step lies 0.26 ± 0.05 V from that of the stack with no layer, for an unknown cause. So the zero of these shifts is unsure by about that much, and those from the blank were mostly more negative than the measured ones.", "threshold_shift_of_all_cells_V": {"mean": -0.357, "standard_error": 0.072, "cells": 128, "mean_from_the_stack_with_no_layer": -0.092}, "r2SCAN": {"vacuum_step_hafnia_less_silica_eV": -1.825, "slab_gap_eV": 3.589, "highest_filled_state_shares": {"O": 0.95, "Si": 0.04, "Hf": 0.0, "La": 0.0, "Y": 0.01}, "lowest_empty_state_shares": {"O": 0.4, "Si": 0.0, "Hf": 0.6, "La": 0.0, "Y": 0.0}, "threshold_shift_V": 0.217, "largest_force_left_eV_per_angstrom": 3.027, "dopants": {"La": {"effective_coordination_number": 5.01, "oxygen_bond_angstrom": 2.379, "share_of_its_oxygens_on_Si": 0.8, "share_of_its_oxygens_on_Hf": 0.2}, "Y": {"effective_coordination_number": 5.32, "oxygen_bond_angstrom": 2.251, "share_of_its_oxygens_on_Si": 0.39, "share_of_its_oxygens_on_Hf": 0.65}}, "Si_O_Si_bridges": 39, "oxygens_on_one_Si": 17, "O_O_bonds": 0}, "structure_from_the_learned_potentials": {"cell_angstrom": [10.5, 10.5, 29.0], "elements": "O O O Si O Si O Si O O O Si Si O Si O Si O O Si O O O Si Si O O O Si Si O Si O Si O Si O Si O Si O O Si O Si O O O O Si O O O O O O O O O O Si O Si O Si O O O O O Si O Hf Hf O Hf O O O O O O Hf O Hf Hf O Hf O Hf O O O O O Hf Hf Hf O O Hf O Hf O O O O Hf Hf O O O Hf O O O Hf O O Hf O O O Hf O O O O O O Hf O Hf O O O Hf O O Hf O O Hf O O La O O O O Y Y O La Y O O O O O Y Y O Y", "tags": "11101001101000111110100100000011100101010110010010110101001111001000111022211212212212111122111211121212112121212212112221222121211121221212122111111111111111111111", "positions_angstrom": [[2.386, 6.206, 9.82], [1.729, 5.633, 18.036], [4.448, 0.219, 9.628], [3.048, 6.274, 8.351], [5.126, 4.498, 10.358], [3.704, 4.766, 5.886], [3.866, 1.414, 7.397], [4.652, 0.551, 11.25], [1.72, 7.565, 11.94], [5.513, 8.206, 5.272], [6.839, 6.27, 11.402], [8.765, 9.824, 6.204], [5.03, 0.634, 8.213], [2.208, 0.648, 5.448], [1.657, 7.594, 10.374], [5.954, 10.317, 11.753], [5.617, 7.952, 8.544], [9.753, 5.707, 14.412], [8.555, 1.535, 9.708], [8.962, 6.721, 6.395], [2.045, 1.215, 14.28], [8.94, 5.704, 7.675], [10.147, 10.12, 5.36], [4.291, 8.223, 15.029], [7.987, 1.631, 8.191], [7.657, 6.452, 5.425], [0.04, 3.918, 8.832], [5.44, 9.821, 7.322], [5.764, 9.775, 5.715], [8.961, 4.293, 8.472], [3.403, 0.166, 12.261], [9.848, 1.147, 10.612], [0.121, 2.513, 11.043], [3.611, 1.467, 5.796], [2.461, 5.691, 5.283], [3.426, 0.461, 13.872], [8.666, 0.412, 7.394], [1.034, 2.111, 15.135], [1.766, 6.825, 7.53], [0.973, 9.441, 9.054], [6.324, 6.992, 7.469], [7.9, 4.436, 9.745], [3.957, 3.663, 11.215], [6.371, 1.542, 8.264], [6.106, 6.777, 5.863], [0.016, 9.608, 14.089], [8.414, 3.063, 7.542], [5.112, 5.533, 5.46], [0.242, 8.037, 9.567], [1.471, 6.856, 5.921], [6.43, 8.546, 9.689], [0.323, 0.242, 9.725], [4.819, 0.511, 5.12], [3.954, 4.136, 12.764], [8.879, 8.308, 6.8], [6.999, 3.792, 12.188], [3.632, 4.993, 7.507], [3.628, 3.132, 5.474], [2.374, 8.981, 9.758], [0.307, 4.994, 11.36], [9.284, 9.768, 13.083], [5.691, 8.234, 14.15], [1.202, 9.896, 5.866], [1.726, 8.403, 5.386], [6.685, 4.768, 10.89], [1.096, 9.805, 7.47], [4.09, 7.516, 8.55], [7.354, 10.024, 5.387], [4.657, 2.179, 11.278], [2.479, 3.603, 10.421], [0.838, 3.866, 10.358], [10.402, 6.494, 5.654], [4.086, 9.403, 23.446], [9.343, 9.398, 23.458], [5.233, 0.65, 23.88], [2.982, 9.42, 19.794], [1.673, 4.205, 20.218], [0.306, 2.398, 22.062], [4.187, 7.793, 19.591], [5.558, 5.902, 22.061], [5.229, 4.153, 23.876], [1.684, 0.637, 20.193], [4.082, 5.9, 23.446], [8.089, 2.399, 21.876], [5.545, 4.124, 18.149], [1.424, 0.65, 22.344], [6.875, 4.227, 20.183], [7.059, 9.191, 15.519], [9.821, 1.967, 18.989], [8.272, 5.911, 19.717], [0.309, 9.4, 22.063], [8.084, 5.902, 21.875], [6.938, 5.85, 18.058], [9.44, 4.252, 19.985], [4.244, 0.441, 19.613], [1.419, 7.649, 22.34], [2.992, 5.832, 19.674], [3.174, 2.356, 19.681], [1.703, 7.582, 20.186], [2.793, 0.655, 23.819], [0.664, 0.659, 18.282], [10.486, 7.645, 23.874], [0.325, 4.058, 18.505], [5.228, 7.651, 23.877], [4.322, 5.882, 17.975], [7.235, 0.698, 20.074], [8.047, 0.651, 23.837], [5.675, 7.483, 18.3], [4.083, 2.4, 23.448], [4.48, 2.414, 18.084], [2.832, 5.897, 21.857], [1.871, 9.448, 18.121], [1.42, 4.148, 22.341], [2.838, 9.411, 21.859], [4.201, 4.171, 19.817], [5.564, 9.403, 22.067], [8.161, 2.604, 19.807], [7.879, 9.978, 13.908], [2.789, 4.152, 23.815], [9.341, 2.396, 23.458], [0.304, 5.897, 22.058], [8.162, 7.738, 16.044], [8.043, 7.651, 23.832], [6.674, 4.151, 22.358], [10.486, 4.147, 23.876], [7.672, 3.511, 14.99], [2.836, 2.398, 21.858], [9.342, 7.625, 20.017], [2.79, 7.652, 23.809], [6.799, 9.21, 18.216], [8.137, 9.26, 19.744], [9.552, 3.658, 16.954], [9.338, 5.896, 23.457], [7.406, 0.589, 16.344], [8.043, 4.15, 23.832], [8.093, 9.408, 21.876], [8.718, 2.16, 15.95], [10.49, 0.648, 23.879], [6.834, 7.554, 20.151], [6.678, 0.652, 22.361], [9.702, 9.737, 18.572], [5.563, 2.401, 22.068], [6.673, 7.652, 22.358], [5.078, 8.483, 16.515], [4.706, 1.309, 14.366], [0.68, 7.499, 13.796], [10.077, 2.384, 14.388], [1.727, 3.493, 15.592], [3.276, 6.964, 15.089], [0.31, 1.212, 16.372], [8.491, 5.531, 16.12], [3.113, 5.052, 16.122], [9.628, 5.933, 18.074], [9.289, 4.077, 12.829], [5.945, 0.805, 18.075], [1.762, 2.487, 18.28], [5.113, 4.199, 16.102], [7.133, 2.708, 18.041], [3.372, 9.503, 14.651], [9.046, 8.349, 12.329], [0.354, 7.729, 18.47], [6.864, 8.363, 11.912], [9.384, 0.494, 11.999], [5.558, 3.226, 13.938]]}, "structure_after_r2SCAN": {"cell_angstrom": [10.5, 10.5, 29.0], "elements": "O O O Si O Si O Si O O O Si Si O Si O Si O O Si O O O Si Si O O O Si Si O Si O Si O Si O Si O Si O O Si O Si O O O O Si O O O O O O O O O O Si O Si O Si O O O O O Si O Hf Hf O Hf O O O O O O Hf O Hf Hf O Hf O Hf O O O O O Hf Hf Hf O O Hf O Hf O O O O Hf Hf O O O Hf O O O Hf O O Hf O O O Hf O O O O O O Hf O Hf O O O Hf O O Hf O O Hf O O La O O O O Y Y O La Y O O O O O Y Y O Y", "tags": "11101001101000111110100100000011100101010110010010110101001111001000111022211212212212111122111211121212112121212212112221222121211121221212122111111111111111111111", "positions_angstrom": [[2.48, 6.252, 9.86], [1.228, 5.394, 17.377], [4.354, 0.41, 9.621], [3.048, 6.274, 8.351], [4.893, 4.316, 9.978], [3.704, 4.766, 5.886], [3.866, 1.414, 7.397], [4.527, 0.632, 11.206], [2.071, 7.698, 11.96], [5.513, 8.206, 5.272], [6.112, 6.62, 10.231], [8.765, 9.824, 6.204], [5.03, 0.634, 8.213], [2.208, 0.648, 5.448], [1.969, 7.741, 10.402], [5.824, 10.448, 11.761], [5.673, 7.779, 8.707], [9.215, 5.346, 13.894], [8.548, 1.546, 9.714], [8.962, 6.721, 6.395], [1.579, 1.01, 13.797], [8.94, 5.704, 7.675], [10.147, 10.12, 5.36], [3.863, 8.031, 14.499], [7.987, 1.631, 8.191], [7.657, 6.452, 5.425], [0.04, 3.918, 8.832], [5.44, 9.821, 7.322], [5.764, 9.775, 5.715], [8.961, 4.293, 8.472], [3.216, 0.116, 12.025], [9.838, 1.018, 10.558], [0.081, 2.404, 11.012], [3.611, 1.467, 5.796], [2.461, 5.691, 5.283], [3.053, 0.362, 13.622], [8.666, 0.412, 7.394], [0.557, 1.917, 14.618], [1.766, 6.825, 7.53], [1.078, 9.461, 9.038], [6.324, 6.992, 7.469], [7.854, 4.451, 9.74], [3.768, 3.72, 11.036], [6.371, 1.542, 8.264], [6.106, 6.777, 5.863], [-0.147, 8.962, 13.67], [8.414, 3.063, 7.542], [5.112, 5.533, 5.46], [0.456, 8.075, 9.709], [1.471, 6.856, 5.921], [6.378, 9.001, 9.507], [0.383, 0.259, 9.657], [4.819, 0.511, 5.12], [3.618, 4.342, 12.508], [8.879, 8.308, 6.8], [6.552, 4.463, 12.029], [3.632, 4.993, 7.507], [3.628, 3.132, 5.474], [2.546, 9.112, 9.669], [0.219, 4.923, 11.301], [9.111, 9.371, 12.765], [5.289, 8.077, 13.637], [1.202, 9.896, 5.866], [1.726, 8.403, 5.386], [6.342, 4.989, 10.463], [1.096, 9.805, 7.47], [4.09, 7.516, 8.55], [7.354, 10.024, 5.387], [4.502, 2.262, 11.409], [2.351, 3.521, 10.231], [0.748, 3.765, 10.313], [10.402, 6.494, 5.654], [3.559, 9.157, 22.787], [8.816, 9.152, 22.799], [4.706, 0.404, 23.221], [2.452, 9.161, 19.133], [1.143, 3.975, 19.572], [-0.22, 2.152, 21.403], [3.675, 7.576, 18.985], [5.031, 5.656, 21.402], [4.702, 3.906, 23.216], [1.143, 0.375, 19.56], [3.555, 5.653, 22.786], [7.562, 2.152, 21.216], [5.043, 3.903, 17.646], [0.897, 0.404, 21.685], [6.336, 3.973, 19.535], [6.692, 8.848, 15.153], [9.247, 1.623, 18.351], [7.788, 5.654, 19.087], [-0.218, 9.153, 21.404], [7.557, 5.655, 21.216], [6.448, 5.593, 17.468], [8.907, 3.959, 19.334], [3.68, 0.221, 18.936], [0.892, 7.402, 21.681], [2.446, 5.614, 19.031], [2.639, 2.129, 19.037], [1.169, 7.336, 19.515], [2.266, 0.408, 23.16], [0.144, 0.379, 17.692], [9.959, 7.398, 23.214], [-0.169, 3.839, 17.865], [4.701, 7.404, 23.218], [3.808, 5.642, 17.416], [6.679, 0.442, 19.43], [7.52, 0.404, 23.178], [5.173, 7.208, 17.723], [3.556, 2.153, 22.789], [3.924, 2.249, 17.438], [2.305, 5.65, 21.198], [1.348, 9.184, 17.472], [0.893, 3.902, 21.682], [2.31, 9.164, 21.199], [3.66, 3.935, 19.238], [5.037, 9.156, 21.408], [7.625, 2.331, 19.143], [7.712, 9.625, 13.635], [2.262, 3.905, 23.155], [8.814, 2.149, 22.799], [-0.223, 5.651, 21.399], [7.724, 7.361, 15.643], [7.516, 7.404, 23.172], [6.147, 3.904, 21.698], [9.959, 3.9, 23.217], [7.239, 3.145, 14.417], [2.309, 2.151, 21.198], [8.829, 7.378, 19.328], [2.263, 7.406, 23.15], [6.298, 8.964, 17.555], [7.619, 9.016, 19.075], [9.012, 3.337, 16.404], [8.811, 5.65, 22.798], [6.939, 0.298, 15.859], [7.516, 3.903, 23.172], [7.566, 9.161, 21.216], [8.251, 1.796, 15.424], [9.963, 0.401, 23.219], [6.332, 7.314, 19.521], [6.151, 0.405, 21.702], [9.173, 9.463, 17.908], [5.036, 2.154, 21.408], [6.146, 7.405, 21.699], [4.65, 8.14, 15.982], [4.175, 1.356, 14.223], [0.287, 6.856, 12.896], [9.608, 2.105, 13.86], [1.209, 3.308, 15.086], [2.842, 6.792, 14.544], [-0.167, 0.946, 15.794], [7.961, 5.164, 15.563], [2.68, 4.868, 15.503], [9.14, 5.627, 17.466], [8.79, 3.74, 12.367], [5.336, 0.585, 17.381], [1.219, 2.223, 17.668], [4.746, 4.124, 15.567], [6.579, 2.464, 17.401], [3.065, 9.433, 14.408], [8.664, 8.072, 11.864], [-0.189, 7.476, 17.731], [6.548, 8.445, 11.653], [9.321, 0.208, 11.818], [5.166, 3.196, 13.617]]}, "run_times": ["melt and quench of 2 cells with the learned potential PET-MAD, 64 runs (164 atoms): 2,254 to 5,238 s each on 4 vCPUs (AMD EPYC, Intel Xeon).", "r²SCAN relaxation, 128 runs (164 atoms): 128 to 759 s each on 16 vCPUs (AMD EPYC, Intel Xeon).", "HSE06 single point, 4 runs (164 atoms): 476 to 512 s each on 16 vCPUs (AMD EPYC)."]}